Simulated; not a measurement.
{"formula": "Cu6Au5Si", "space_group": "Immm", "property": "relaxed structure and formation energy", "method": {"name": "r²SCAN", "program": "dft", "known_error": "On alloys and other crystals with few anions or none in our tests, it missed measured formation enthalpies by 0.05 eV per atom and volumes by 1.5% on average. Its competing phases and elements may have used any of our builds. Put on one zero, their energies agreed within 0.13 meV per atom in nine of ten, but about one magnetic run in fifty ended in another state."}, "notes": ["A learned potential took the relaxation's first steps, and DFT finished it. No distortion of lower symmetry was looked for, except any that an order of spins or orbitals brings, so the crystal may be unstable against one.", "The values with spin–orbit coupling rest on a further run, with no atom moved. All the others leave it out.", "The hull is built from a list of measured and predicted phases of these elements, in the same method. Most of those were relaxed by a learned potential and then loosely by DFT, which in a few left the potential's cell as it was.", "In our tests the cohesive energies of 22 transition metals missed by 0.4 eV per atom on average, and a compound carries its elements' errors in proportion.", "The states at the Fermi level are averaged over about 0.1 eV.", "A label such as Cu1 counts that element's sites, in the structure's order.", "The formation energy is relative to fcc Cu, fcc Au and diamond Si.", "Our list of phases has no other structure of this formula, so none was compared."], "structure": {"cell": {"a": 4.305, "b": 6.145, "c": 12.867}, "sites": [["Cu", "4g", 0, 0.2921, 0], ["Cu", "8l", 0, 0.2239, 0.3471], ["Au", "2b", 0, 0.5, 0.5], ["Au", "4i", 0, 0, 0.1589], ["Au", "4j", 0.5, 0, 0.3106], ["Si", "2c", 0.5, 0.5, 0]], "relaxed_in": "r²SCAN", "before_relaxation": {"source": "a calculated one from the Alexandria database", "space_group": "Immm", "cell": {"a": 4.291, "b": 6.425, "c": 12.819}, "sites": [["Cu", "4g", 0, 0.2947, 0], ["Cu", "8l", 0, 0.2247, 0.348], ["Au", "2b", 0, 0.5, 0.5], ["Au", "4i", 0, 0, 0.1575], ["Au", "4j", 0.5, 0, 0.3101], ["Si", "2c", 0.5, 0.5, 0]]}}, "values": {"formation_energy_eV_per_atom": -0.024, "energy_above_hull_meV_per_atom": 34, "cohesive_energy_eV_per_atom": 3.79, "band_gap_eV": 0.0, "states_at_fermi_level_per_eV_per_atom": 0.26, "unenhanced_sommerfeld_coefficient_mJ_per_K2_per_mol_of_atoms": 0.62, "density_g_per_cm3": 13.6, "volume_Å3_per_atom": 14.18, "magnetic_order": "none", "formation_energy_with_spin_orbit_eV_per_atom": -0.032, "band_gap_with_spin_orbit_eV": 0.0, "states_at_fermi_level_with_spin_orbit_per_eV_per_atom": 0.27, "dimensions_of_bonding": 3, "is_polar": false, "nearest_neighbours_Å": {"Cu–Si": 2.4, "Cu–Au": 2.6}, "neighbours": {"Cu1": "2 Si at 2.50 Å, 5 Cu (1 at 2.55 and 4 at 2.92 Å) and 6 Au (2 at 2.72, 2 at 2.75 and 2 at 2.80 Å)", "Cu2": "1 Si at 2.40 Å, 7 Au at 2.60 to 2.79 Å and 3 Cu (1 at 2.75 and 2 at 2.92 Å)", "Au1": "8 Cu (4 at 2.60 and 4 at 2.80 Å) and 4 Au at 2.97 Å", "Au2": "8 Cu (2 at 2.72, 4 at 2.74 and 2 at 2.79 Å) and 6 Au (2 at 2.91, 2 at 2.97 and 2 at 3.10 Å)", "Au3": "8 Cu (4 at 2.60, 2 at 2.65 and 2 at 2.75 Å) and 4 Au (2 at 2.91 and 2 at 3.10 Å)", "Si": "8 Cu (4 at 2.40 and 4 at 2.50 Å) [cube]"}, "shortest_distances_of_other_pairs_Å": {"Au–Si": 3.07}, "lowest_mixture_of_other_formulas": [{"formula": "CuAu2", "space_group": "I4/mmm", "share_of_atoms": 0.583, "formation_energy_eV_per_atom": -0.046, "structure_is_from": "Alexandria"}, {"formula": "Cu4Si", "space_group": "P2_13", "share_of_atoms": 0.382, "formation_energy_eV_per_atom": -0.081, "structure_is_from": "our own calculations"}, {"formula": "Au4Si", "space_group": "I-42m", "share_of_atoms": 0.035, "formation_energy_eV_per_atom": -0.019, "structure_is_from": "OQMD"}], "energy_above_that_mixture_meV_per_atom": 34}, "notes_on_the_results": {"notes": ["The relaxed crystal is itself among the listed phases, one from Alexandria.", "No lower state came from starting with parallel spins."]}, "run_times": {"relaxation_and_ground_state": ["The learned potential PET-MAD, first guess at the structure, which DFT may not use (12 atoms): 13 s on 4 vCPUs (AMD EPYC).", "r²SCAN single point, 4 runs (12 atoms): from 8 s (192 k-points, light settings) to 46 s (540 k-points) on 4 vCPUs, summing to 89 s.", "r²SCAN single point (12 atoms, 192 k-points, spin-polarised, light settings): 23 s on 16 vCPUs (Intel Xeon).", "r²SCAN relaxation (12 atoms, 243 k-points, 6 steps): 32 s on 4 vCPUs (Intel Xeon 6975P-C).", "r²SCAN relaxation (12 atoms, 540 k-points, 4 steps): 12 s on 16 vCPUs (AMD EPYC).", "r²SCAN single point with band energies (12 atoms, 243 k-points, bands at 220 k-points): 52 s on 16 vCPUs (Intel Xeon).", "r²SCAN single point with density of states (12 atoms, 135 k-points, 1,080-point k-mesh for the density of states): 23 s on 4 vCPUs (AMD EPYC 9R45).", "r²SCAN+SOC single point with density of states (12 atoms, 135 k-points, 1,080-point k-mesh for the density of states): 34 s on 16 vCPUs (AMD EPYC).", "Together these used 43 vCPU-minutes."]}}